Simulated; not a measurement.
{"formula": "Ca4Au3Si", "space_group": "Pmm2", "property": "Bader charges", "method": {"name": "r²SCAN, with Bader's analysis of the density", "program": "our DFT code", "known_error": "In our tests on over 100 crystals, our DFT code's and VASP's mean charges of an element differed by 0.01 e in the median, and by about 0.3 e at most, in perchlorates, where our DFT code's match a calculation with all the electrons."}, "notes": ["Sites are numbered by element in the order of the structure's list, and are given only where an element's atoms differ by 0.05 e or more.", "A Bader charge is not an oxidation state: in a salt it's usually smaller, and in an alloy it also counts how the atoms share the space.", "Our own script averages the atoms' charges, and gives any maximum of the density on a bond between two like atoms of a non-metal or metalloid to those atoms.", "Electrons between the atoms, as in an electride, count as an atom's unless the density has a maximum there.", "The values leave out spin–orbit coupling."], "values": {"mean_charges_e": {"Ca": 1.39, "Au": -1.44, "Si": -1.22}, "charges_of_unlike_sites_e": {"Au1": -1.35, "Au2": -1.37, "Au3": -1.61}, "mean_basin_volumes_Å3": {"Ca": 14.8, "Au": 35.8, "Si": 33.1}}, "structure": {"cell": {"a": 4.046, "b": 4.474, "c": 11.037}, "sites": [["Ca", "1a", 0, 0, 0], ["Ca", "1b", 0, 0.5, 0.2792], ["Ca", "1c", 0.5, 0, 0.4933], ["Ca", "1d", 0.5, 0.5, 0.7848], ["Au", "1a", 0, 0, 0.7203], ["Au", "1b", 0, 0.5, 0.5601], ["Au", "1c", 0.5, 0, 0.2046], ["Si", "1d", 0.5, 0.5, 0.0698]], "relaxed_in": "r²SCAN", "starting_structure": "a calculated one from the Alexandria database"}, "ground_state": {"method": "r²SCAN", "program": "our DFT code", "energy_above_hull_meV_per_atom": 58, "magnetic_order": "none"}, "run_times": {"this_property": ["Our DFT code, r²SCAN single point with Bader charges (8 atoms, 432 k-points): 39 s on 4 vCPUs (AMD EPYC)."]}}